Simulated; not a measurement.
{"formula": "Sr2GeSb2", "space_group": "P2_1/c", "property": "Mössbauer parameters", "of": {"nucleus": "121Sb"}, "method": {"name": "r²SCAN+rVV10", "program": "dft", "known_error": "In our tests its isomer shifts missed 16 measured ones by 0.5 mm/s on average, and its quadrupole couplings missed 83 measured ones of various elements, three of them Sb's, by 10% in the median."}, "notes": ["The parameters are for atoms at rest. Velocities are for the γ ray of 37.13 keV. The coupling is eQVzz, for the ground level's tabulated quadrupole moment Q of −543 mb (Stone, IAEA, INDC(NDS)-0833, 2021). A site's number counts its element's sites in the structure's order.", "The isomer shift is against InSb, from the density at the nucleus by a straight line that is fitted to the measured shifts of 16 sites. In our tests that line put InSb itself at +0.47 mm/s, and not at zero. How well it ranks similar crystals hasn't been tested.", "Spin–orbit coupling is left out, which can move the gradients at and beside Sb. In our tests it moved some heavy elements' by next to nothing, and Bi's in Bi₂Se₃ by over half."], "caution": "The crystal's structure or ground state is in some doubt; see the notes after the results.", "values": {"sites": {"Sb1": {"isomer_shift_mm_per_s": 0.63, "quadrupole_coupling_mm_per_s": -14.94, "Vzz_1e21_V_per_m2": 34.1, "asymmetry": 0.28, "Vzz_axis": "towards a neighbouring Ge"}, "Sb2": {"isomer_shift_mm_per_s": 0.4, "quadrupole_coupling_mm_per_s": -13.48, "Vzz_1e21_V_per_m2": 30.7, "asymmetry": 0.25, "Vzz_axis": "towards a neighbouring Ge"}}, "mean_isomer_shift_mm_per_s": 0.51}, "structure": {"cell": {"a": 8.881, "b": 9.68, "c": 7.779, "beta": 105.75}, "sites": [["Sr", "4e", -0.0115, 0.1348, 0.2439], ["Sr", "4e", 0.4838, 0.6622, 0.1116], ["Ge", "4e", 0.3661, 0.0411, 0.9813], ["Sb", "4e", 0.2356, 0.6045, 0.6838], ["Sb", "4e", 0.243, 0.1142, 0.6519]], "relaxed_in": "r²SCAN+rVV10", "starting_structure": "a guess, made by putting other elements into a known structure and scaling its cell"}, "ground_state": {"method": "r²SCAN+rVV10", "program": "dft", "energy_above_hull_meV_per_atom": 36, "magnetic_order": "none"}, "notes_on_the_results": {"notes": ["By Löwdin's projections, Sb1's valence shell holds 1.50 s and 3.77 p electrons, of which the p orbital along the axis of Vzz holds 0.98 electrons, and the two across it 1.40 each on average; Sb2's valence shell holds 1.52 s and 3.73 p electrons, of which the p orbital along the axis of Vzz holds 0.98 electrons, and the two across it 1.37 each on average. These counts move charge from anions to cations, so they compare only between sites with like neighbours, and to about 0.03 electron. In our tests such counts followed large changes of a gradient, but not always those of about 10%. In a few test crystals an s electron was worth about −19 mm/s of shift, and a p electron +1.", "The remaining notes are on the crystal's structure and ground state.", "In r²SCAN+rVV10, a gap as narrow as this crystal's is often half the real one, or less."]}, "run_times": {"this_property": ["r²SCAN+rVV10 single point with electric field gradients (20 atoms, 72 k-points): 22 s on 16 vCPUs (AMD EPYC).", "r²SCAN+rVV10 single point (20 atoms, 72 k-points): 30 s on 16 vCPUs (AMD EPYC).", "Together these used 14 vCPU-minutes."]}}